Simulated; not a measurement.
{"formula": "MgHf2Zr3N6", "space_group": "C2/m", "property": "Bader charges", "method": {"name": "r²SCAN, with Bader's analysis of the density", "program": "our DFT code", "known_error": "In our tests on over 100 crystals, our DFT code's and VASP's mean charges of an element differed by 0.01 e in the median, and by about 0.3 e at most, in perchlorates, where our DFT code's match a calculation with all the electrons."}, "notes": ["A Bader charge is not an oxidation state: in a salt it's usually smaller, and in an alloy it also counts how the atoms share the space.", "Our own script averages the atoms' charges, and gives any maximum of the density on a bond between two like atoms of a non-metal or metalloid to those atoms.", "Electrons between the atoms, as in an electride, count as an atom's unless the density has a maximum there.", "The values leave out spin–orbit coupling."], "structure": {"cell": {"a": 5.537, "b": 9.6, "c": 5.567, "beta": 109.4}, "sites": [["Mg", "2a", 0, 0, 0], ["Hf", "4g", 0, 0.3342, 0], ["Zr", "2d", 0, 0.5, 0.5], ["Zr", "4h", 0, 0.1623, 0.5], ["N", "4i", 0.2514, 0, 0.7628], ["N", "8j", 0.2473, 0.1663, 0.2439]], "relaxed_in": "r²SCAN", "starting_structure": "a calculated one from the Alexandria database"}, "values": {"mean_charges_e": {"Mg": 1.73, "Hf": 2.17, "Zr": 1.99, "N": -2.01}, "mean_basin_volumes_Å3": {"Mg": 4.6, "Hf": 10.9, "Zr": 11.4, "N": 13.2}}, "ground_state": {"method": "r²SCAN", "program": "our DFT code", "energy_above_hull_meV_per_atom": 25, "magnetic_order": "none"}, "run_times": {"this_property": ["Our DFT code, r²SCAN single point with Bader charges (12 atoms, 648 k-points): 17 s on 16 vCPUs (AMD EPYC)."]}}